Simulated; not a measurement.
{"formula": "Mn2ZrTe4", "space_group": "C2/m", "property": "magnetocrystalline anisotropy and orbital moments", "method": {"name": "r²SCAN with spin–orbit coupling, in the projected form, by second variation, summed by tetrahedra", "program": "dft", "known_error": "On 20 ferromagnetic metals in our tests, given their measured structures and orders, it had the measured easy direction for 16 and the anisotropy constant within a factor of two for 10, but another order can reverse its sign. r²SCAN has no unique form for spins that can tilt. On 60 random magnets with small cells, in the DFT code but with smearing, older PAW data and coarser k-meshes, the spin–orbit part in its multicollinear form, which we trust less, differed from the projected form's by a median of 21%, and had the other sign for 6. In the projected form, second variation came within 10% of self-consistent runs for 56 of the 58 of those that had both."}, "notes": ["These values belong to the calculated collinear order, which may well not be the real one, and another order would have others.", "In the calculated order, spins are opposed in all of the Mn–Mn pairs at 3.60 Å and in none at 4.04 Å. The real crystal's pattern can be another.", "The anisotropy is for 0 K, and includes the dipolar energy. We haven't tested the orbital moments against measurements.", "An element's sites are numbered as they come in the structure.", "The remaining notes are on the crystal's structure and ground state.", "r²SCAN+rVV10 can give a metal moments that are too large, or that the real one lacks, and can choose the wrong order."], "caution": "The crystal's structure or ground state is in some doubt; see the notes after the results.", "structure": {"cell": {"a": 14.676, "b": 4.04, "c": 7.184, "beta": 117.53}, "sites": [["Mn", "4i", 0.2588, 0, 0.3019], ["Zr", "2a", 0, 0, 0], ["Te", "4i", 0.1142, 0, 0.4503], ["Te", "4i", 0.3641, 0, 0.0306]], "relaxed_in": "r²SCAN+rVV10", "starting_structure": "a calculated one from the Alexandria database"}, "values": {"anisotropy_constant_MJ_per_m3": 2.08, "anisotropy_energy_meV_per_magnetic_atom": 1.2, "easy_axis": "[0.09 0 1]", "hard_axis": "[1 0 0.63]", "direction_is_clear_of_the_k_point_error": true, "orbital_moments_μB": {"spins along [0.09 0 1]": {"Mn": 0.04, "Te2": -0.002}, "spins along b": {"Mn": 0.032, "Te2": 0.0}}}, "ground_state": {"method": "r²SCAN+rVV10", "program": "dft", "energy_above_hull_meV_per_atom": 48, "magnetic_order": "antiferromagnetic"}, "notes_on_the_results": {"notes": ["Spin–orbit coupling is added to the collinear state by second variation. In r²SCAN the spin moments within atomic spheres are Mn ±4.28 μB.", "The easiest direction is [0.09 0 1]. Spins along b cost 1.22 meV per magnetic atom more, and along [1 0 0.63], the hardest, 1.26. The barrier between the first two is K = 2.08 MJ/m³, to within about 0.10 from the k-points and how they are summed.", "In meV per magnetic atom, the energy along b less that along [0.09 0 1] is made of +1.20 from spin–orbit coupling in second variation with smearing, +0.09 from removing the smearing and −0.07 from the dipolar fields between the atoms (without a sample's shape). Half the change in each element's spin–orbit energy is Mn +0.07, Zr +0.05, Te +0.94. That splits what two elements cause together equally between them, and would add up to the first part if second order were exact.", "Orbital moments are means over a site's atoms, projected on orthogonalised (Löwdin) atomic orbitals, in second variation, and positive where parallel to the atom's spin.", "The dipolar part is summed over the spin density of the run without spin–orbit coupling. It leaves out each atom's field on itself, taking an atom to be all the points that lie nearest to it.", "In its projected form, r²SCAN sees the spin density only along the direction that is being tested, so a tilt of the spins away from that direction has no exchange field.", "The finest k-mesh has 6,561 points. The directions' energies are summed on it by tetrahedra, which have no smearing but converge more slowly with the k-mesh. The density, the spin and orbital moments and the elements' shares have a Gaussian smearing of 0.1 eV. The PAW data and the cutoff, of 528 eV, are the defaults of the DFT code.", "The remaining notes are on the crystal's structure and ground state.", "The ground state's bands, in r²SCAN+rVV10, touch or overlap only slightly, and that functional can close a real gap."]}, "run_times": {"this_property": ["r²SCAN single point (7 atoms, 243 k-points, spin-polarised): 34 s on 8 vCPUs (Intel Xeon).", "NumPy and SciPy, dipolar sum over the spin density: 3 s on 8 vCPUs (Intel Xeon).", "r²SCAN single point with force-theorem magnetic anisotropy, continued from the converged state, 2 runs (7 atoms, 243 k-points, spin-polarised): 5.3 min (1,944-point k-mesh for the non-self-consistent bands) and 11 min (6,561-point k-mesh for the non-self-consistent bands) on 8 vCPUs (Intel Xeon).", "Together these used 2.2 vCPU-hours."]}}